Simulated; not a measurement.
{"formula": "LiGaRh4O8", "space_group": "F-43m", "property": "electric field gradients and quadrupole couplings", "method": {"name": "r²SCAN", "program": "dft", "known_error": "In our tests on 74 crystals, 83 quadrupole couplings of various elements lay typically 10% from the measured ones, and within 25% four times in five, though small ones can be far off."}, "notes": ["The gradients are for atoms at rest. Vzz is the tensor's principal value of largest size. A coupling is the size of eQVzz/h, for the isotope's tabulated quadrupole moment Q (Stone, IAEA, INDC(NDS)-0833, 2021). A site's number counts its element's sites in the structure's order.", "The remaining notes are on the crystal's structure and ground state.", "In our tests on compounds of Rh, Ir, Pd, Pt or Au with oxygen or a halogen, the gap in r²SCAN was typically 30 to 50% narrower than HSE06's, which may itself be too wide."], "structure": {"cell": {"a": 8.472}, "sites": [["Li", "4a", 0, 0, 0], ["Ga", "4c", 0.25, 0.25, 0.25], ["Rh", "16e", 0.6269, 0.6269, 0.6269], ["O", "16e", 0.3792, 0.3792, 0.3792], ["O", "16e", 0.8637, 0.8637, 0.8637]], "relaxed_in": "r²SCAN", "starting_structure": "a calculated one from the Materials Cloud three-dimensional crystals database, as copied in the data set Massive Atomic Diversity"}, "values": {"sites": {"Li": {"Vzz_1e21_V_per_m2": 0.0}, "Ga": {"Vzz_1e21_V_per_m2": 0.0}, "Rh": {"Vzz_1e21_V_per_m2": -2.8, "asymmetry": 0.0}, "O1": {"Vzz_1e21_V_per_m2": 5.2, "asymmetry": 0.0, "Vzz_axis": "along ⟨111⟩ (towards a neighbouring Ga)", "isotope": "17O", "quadrupole_coupling_size_MHz": 3.22, "highest_NQR_line_MHz": 0.966}, "O2": {"Vzz_1e21_V_per_m2": -3.88, "asymmetry": 0.0, "Vzz_axis": "along ⟨111⟩ (towards a neighbouring Li)", "isotope": "17O", "quadrupole_coupling_size_MHz": 2.4, "highest_NQR_line_MHz": 0.72}}}, "ground_state": {"method": "r²SCAN", "program": "dft", "energy_above_hull_meV_per_atom": 11, "magnetic_order": "none"}, "notes_on_the_results": {"notes": ["By Löwdin's projections, O1's p orbital along the axis of Vzz holds 1.59 electrons, and the two across it 1.70 each on average; O2's p orbital along the axis of Vzz holds 1.72 electrons, and the two across it 1.60 each on average. These counts move charge from anions to cations, so they compare only between sites with like neighbours, and to about 0.03 electron. In our tests an imbalance of under 0.2 electron followed the gradient poorly."]}, "run_times": {"this_property": ["r²SCAN single point with electric field gradients (14 atoms, 7×7×7 k-mesh): 20 s on 4 vCPUs (Intel Xeon).", "r²SCAN single point (14 atoms, 7×7×7 k-mesh): 24 s on 4 vCPUs (Intel Xeon).", "Together these used 2.9 vCPU-minutes."]}}